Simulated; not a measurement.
{"formula": "Ca4MnFe3Si10O30", "space_group": "P1", "property": "refractive index and optical absorption", "method": {"name": "r²SCAN+U by independent particles, moved to HSE06's gap, without excitons, local fields, phonons or spin–orbit coupling", "program": "dft", "known_error": "We have no test on magnets, and in our tests on 54 other crystals with direct gaps over 1.2 eV, it missed the refractive index measured below the gap by 3% on average."}, "notes": ["The onsets share the error of HSE06's gap. In our tests on 44 magnetic insulators of 3d metals, HSE06 missed the measured gap, mostly an edge of absorption, by 0.7 eV on average, and was usually too wide.", "The remaining notes are on the crystal's structure and ground state.", "In our tests on oxides, the gap in r²SCAN with a U missed measured ones by 0.5 eV on average, and was about as often too wide as too narrow.", "r²SCAN+U can choose the wrong magnetic order, or give one to a crystal that really has none."], "caution": "Some of these results are doubtful; see the notes after them.", "structure": {"cell": {"a": 6.565, "b": 7.467, "c": 11.622, "alpha": 102.26, "beta": 93.08, "gamma": 93.22}, "sites": [["Ca", "1a", 0, 0, 0], ["Ca", "1a", 0.1407, 0.4849, 0.5564], ["Ca", "1a", 0.5224, 1.0293, 0.5321], ["Ca", "1a", 0.6575, 0.4945, 0.0943], ["Mn", "1a", 0.7577, 0.6651, 0.4043], ["Fe", "1a", -0.0081, 0.3054, 0.2729], ["Fe", "1a", 0.6611, 0.1976, 0.8167], ["Fe", "1a", 0.9026, 0.8491, 0.6896], ["Si", "1a", 0.0341, 0.071, 0.4914], ["Si", "1a", 0.1585, 0.2308, 0.758], ["Si", "1a", 0.1677, 0.5462, 0.0992], ["Si", "1a", 0.2442, 0.7314, 0.3579], ["Si", "1a", 0.4134, 0.7821, 0.7322], ["Si", "1a", 0.4911, 0.9586, 0.9917], ["Si", "1a", 0.5002, 0.2747, 0.3301], ["Si", "1a", 0.6263, 0.444, 0.599], ["Si", "1a", 0.7055, 0.9333, 0.2147], ["Si", "1a", 0.9483, 0.5682, 0.8777], ["O", "1a", -0.0127, 0.4119, 0.1346], ["O", "1a", 0.0462, 0.6653, 0.0113], ["O", "1a", 0.0532, 0.6047, 0.3926], ["O", "1a", 0.1001, 0.4458, 0.7879], ["O", "1a", 0.1718, 0.1856, 0.6112], ["O", "1a", 0.1939, 0.7974, 0.6629], ["O", "1a", 0.2012, 0.9478, 0.4169], ["O", "1a", 0.2515, 0.7026, 0.2181], ["O", "1a", 0.28, 0.3179, 0.2881], ["O", "1a", 0.3153, 0.0572, 0.0582], ["O", "1a", 0.344, 0.4494, 0.0325], ["O", "1a", 0.3746, 0.1883, 0.8059], ["O", "1a", 0.4049, 0.8054, 0.8719], ["O", "1a", 0.4581, 0.5661, 0.6723], ["O", "1a", 0.4647, 0.7133, 0.4268], ["O", "1a", 0.4951, 0.3278, 0.4781], ["O", "1a", 0.5554, 0.0571, 0.3048], ["O", "1a", 0.6004, 0.9124, 0.6985], ["O", "1a", 0.6107, 0.8393, 0.0802], ["O", "1a", 0.6741, 0.0905, 0.9559], ["O", "1a", 0.7003, 0.2855, 0.6605], ["O", "1a", 0.6877, 0.3947, 0.2916], ["O", "1a", 0.7585, 0.4377, 0.9002], ["O", "1a", 0.7602, 0.7566, 0.2679], ["O", "1a", 0.7978, 0.5876, 0.5631], ["O", "1a", 0.8599, 0.9345, 0.5271], ["O", "1a", 0.8898, 0.7404, 0.8224], ["O", "1a", 0.9012, 0.0596, 0.1945], ["O", "1a", 0.9697, 0.1011, 0.7899], ["O", "1a", 0.9603, 0.2324, 0.4322]], "relaxed_in": "r²SCAN+U (U = 1.7 eV on Mn and 2.5 eV on Fe)", "starting_structure": "a calculated one from the Materials Project"}, "values": {"refractive_index_at_long_wavelengths": 1.74, "electronic_permittivity": 3.04, "refractive_index_at_589_nm": 1.78, "refractive_index_at_589_nm_by_polarisation": {"at 44° from b": 1.73, "at 40° from a": 1.8, "at 49° from c": 1.81}, "birefringence_at_long_wavelengths": 0.059, "birefringence_at_589_nm": 0.081, "abbe_number": null, "onset_of_direct_absorption_at_1_per_μm_eV": 2.82, "onset_above_band_gap_eV": 0.59, "onset_of_direct_absorption_at_10_per_μm_eV": 5.09, "direct_absorption_at_589_nm_per_μm": 0, "efficiency_of_an_ideal_solar_cell_0.5_μm_thick_by_direct_absorption_percent": 4.7}, "ground_state": {"method": "r²SCAN+U", "program": "dft", "energy_above_hull_meV_per_atom": 59, "magnetic_order": "antiferromagnetic"}, "notes_on_the_results": {"notes": ["Every transition is moved up by 1.41 eV, which makes the least direct gap 2.23 eV, as in HSE06. That is also its band gap.", "The transition across r²SCAN+U's least direct gap is forbidden or nearly so: its Kane energy 2|p|²/m is under 0.01 eV. No transition at that point up to 3.0 eV higher has a mean Kane energy of 1 eV.", "Direct absorption that is under 1 per μm, but can still matter in a thick piece, begins at the least direct gap of 2.23 eV.", "Some polarisation reaches 1 per μm at 2.25 eV, but from 2.38 to 2.78 eV none does, and only at 3.80 eV do they all. The first polarisation lies at 46° from c and the last at 42° from b, 88° apart. In between, the strongest absorption falls back to 0.00 per μm, at 2.54 eV.", "Up to 9 eV, the mean ε₂, smoothed by 0.1 eV, has peaks of 0.64 at 4.4 eV, 1.2 at 5.3 eV and 1.2 at 6.3 eV.", "The mean index rises by 0.0218 from 656 to 486 nm, for an Abbe number of 35.9, which doesn't count, since the crystal absorbs at or near those wavelengths.", "Sunlight (AM1.5G) offers 10.1 mA/cm² above the band gap of 2.23 eV, of which a film 500 nm thick on a mirror, with no reflection at its front, absorbs 2.7. With only the radiative loss of a perfect absorber with that gap, a film's efficiency would be 4.7%. That is as uncertain as the absorption near the edge.", "The shift exceeds the gap that it corrects, so the strength of the absorption near the edge is uncertain. Where that absorption is strong, the index is uncertain too, even at long wavelengths. In a magnet one shift for all transitions is crude, and those within an ion's own shell, which colour many such crystals, are missing.", "A weaker band lies below the main absorption, and the onset at 1 per μm may be either's.", "The remaining notes are on the crystal's structure and ground state.", "The crystal's relaxation moved far from the starting structure."]}, "run_times": {"this_property": ["HSE06 single point with band energies (96 atoms, 6 k-points, bands at 1 k-point, spin-polarised): 3.5 min on 32 vCPUs (Intel Xeon).", "r²SCAN+U single point with independent-particle optics (96 atoms, 48 k-points, 655 bands, k·p interpolation between the k-points, spin-polarised): 24 min on 32 vCPUs (Intel Xeon).", "r²SCAN+U single point with independent-particle optics (96 atoms, 48 k-points, 1 k-point for the optics, 197 empty bands, spin-polarised): 17 min on 32 vCPUs (Intel Xeon).", "Together these used 23 vCPU-hours."]}}